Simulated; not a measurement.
{"formula": "BaInF5", "space_group": "P2_1/c", "property": "electric field gradients and quadrupole couplings", "method": {"name": "r²SCAN", "program": "dft", "known_error": "In our tests on 74 crystals, 83 quadrupole couplings of various elements lay typically 10% from the measured ones, and within 25% four times in five, though small ones can be far off."}, "notes": ["The gradients are for atoms at rest. Vzz is the tensor's principal value of largest size. A coupling is the size of eQVzz/h, for the isotope's tabulated quadrupole moment Q (Stone, IAEA, INDC(NDS)-0833, 2021). A site's number counts its element's sites in the structure's order.", "Spin–orbit coupling is left out, which can move the gradients at and beside In. In our tests it moved some heavy elements' by next to nothing, and Bi's in Bi₂Se₃ by over half.", "The remaining notes are on the crystal's structure and ground state.", "The gap of a halide in r²SCAN is typically 25 to 35% too narrow, by our tests."], "caution": "The crystal's structure or ground state is in some doubt; see the notes after the results.", "structure": {"cell": {"a": 7.588, "b": 7.707, "c": 15.619, "beta": 95.66}, "sites": [["Ba", "4e", 0.003, 0.1484, 0.363], ["Ba", "4e", 0.303, 0.6547, 0.4131], ["In", "4e", 0.1923, 0.1806, 0.1247], ["In", "4e", 0.4947, 0.1196, 0.3378], ["F", "4e", 0.0073, 0.5165, 0.604], ["F", "4e", 0.0243, 0.2006, 0.705], ["F", "4e", 0.0392, 0.1705, 0.5357], ["F", "4e", 0.3107, 0.6588, 0.2428], ["F", "4e", 0.3102, 0.5022, 0.907], ["F", "4e", 0.3109, 0.6999, 0.0693], ["F", "4e", 0.3165, 0.0455, 0.2301], ["F", "4e", 0.3314, 0.1707, 0.8487], ["F", "4e", 0.3555, 0.0804, 0.0401], ["F", "4e", 0.3984, 0.1386, 0.6499]], "relaxed_in": "r²SCAN", "starting_structure": "a calculated one from the Materials Project"}, "values": {"sites": {"Ba1": {"Vzz_1e21_V_per_m2": -6.56, "asymmetry": 0.44, "isotope": "137Ba", "quadrupole_coupling_size_MHz": 37.4, "highest_NQR_line_MHz": 19.3}, "Ba2": {"Vzz_1e21_V_per_m2": 8.26, "asymmetry": 0.53, "isotope": "137Ba", "quadrupole_coupling_size_MHz": 47.1, "highest_NQR_line_MHz": 24.6}, "In1": {"Vzz_1e21_V_per_m2": -4.4, "asymmetry": 0.58, "Vzz_axis": "at 28° to its shortest bond (to F)", "isotope": "115In", "quadrupole_coupling_size_MHz": 82.1, "highest_NQR_line_MHz": 13.3}, "In2": {"Vzz_1e21_V_per_m2": -8.12, "asymmetry": 0.3, "Vzz_axis": "at 29° to its shortest bond (to F)", "isotope": "115In", "quadrupole_coupling_size_MHz": 151, "highest_NQR_line_MHz": 25.1}, "F1": {"Vzz_1e21_V_per_m2": 7.09, "asymmetry": 0.23}, "F2": {"Vzz_1e21_V_per_m2": 6.61, "asymmetry": 0.28}, "F3": {"Vzz_1e21_V_per_m2": 6.74, "asymmetry": 0.12}, "F4": {"Vzz_1e21_V_per_m2": 8.37, "asymmetry": 0.35}, "F5": {"Vzz_1e21_V_per_m2": 7.1, "asymmetry": 0.09}, "F6": {"Vzz_1e21_V_per_m2": 7.91, "asymmetry": 0.35}, "F7": {"Vzz_1e21_V_per_m2": 9.64, "asymmetry": 0.2}, "F8": {"Vzz_1e21_V_per_m2": 8.52, "asymmetry": 0.29}, "F9": {"Vzz_1e21_V_per_m2": 7.88, "asymmetry": 0.3}, "F10": {"Vzz_1e21_V_per_m2": 10.3, "asymmetry": 0.3}}}, "ground_state": {"method": "r²SCAN", "program": "dft", "energy_above_hull_meV_per_atom": 21, "magnetic_order": "none"}, "notes_on_the_results": {"notes": ["By Löwdin's projections, In1's p orbital along the axis of Vzz holds 0.35 electrons, and the two across it 0.32 each on average; In2's p orbital along the axis of Vzz holds 0.35 electrons, and the two across it 0.31 each on average. These counts move charge from anions to cations, so they compare only between sites with like neighbours, and to about 0.03 electron. In our tests an imbalance of under 0.2 electron followed the gradient poorly.", "The remaining notes are on the crystal's structure and ground state.", "Learned potentials relaxed some other structures of this formula and put them higher, and DFT didn't calculate them, so one may still be lower."]}, "run_times": {"this_property": ["r²SCAN single point with electric field gradients (56 atoms, 50 k-points): 30 s on 16 vCPUs (AMD EPYC).", "r²SCAN single point (56 atoms, 50 k-points): 69 s on 16 vCPUs (AMD EPYC).", "Together these used 26 vCPU-minutes."]}}